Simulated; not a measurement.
{"formula": "RbMnAsO", "space_group": "Pmc2_1", "property": "band gap", "method": {"name": "HSE06, without phonons or spin–orbit coupling", "program": "dft", "known_error": "In our tests on 44 magnetic insulators of 3d metals, HSE06 missed the measured gap, mostly an edge of absorption, by 0.7 eV on average, and was usually too wide."}, "notes": ["Whether the gap is direct is judged in the zone of the magnetic cell, which is twice as large as the crystal's primitive cell and folds its bands.", "HSE06 can hold up moments and open a false gap in a compound that is really a metal, as many with one d electron or a mixed valence are.", "The remaining notes are on the crystal's structure and ground state.", "r²SCAN can choose the wrong magnetic order, or give one to a crystal that really has none."], "structure": {"cell": {"a": 3.245, "b": 6.677, "c": 8.215}, "sites": [["Rb", "2a", 0, 0.1368, 0], ["Mn", "2b", 0.5, 0.3404, 0.365], ["As", "2b", 0.5, 0.3868, 0.6605], ["O", "2a", 0, 0.2186, 0.3298]], "relaxed_in": "r²SCAN", "starting_structure": "a calculated one from the Open Quantum Materials Database"}, "values": {"band_gap_eV": 0.64, "gap_type": "indirect", "least_direct_gap_eV": 0.67}, "ground_state": {"method": "r²SCAN", "program": "dft", "energy_above_hull_meV_per_atom": 222, "band_gap_eV": 0.38, "magnetic_order": "antiferromagnetic"}, "run_times": {"this_property": ["HSE06 single point with band energies (16 atoms, 32 k-points, bands at 4 k-points, spin-polarised): 1.9 min on 16 vCPUs (Intel Xeon).", "PBEsol+U single point, 2 runs (16 atoms, 12 k-points, spin-polarised): 13 to 18 s each on 4 vCPUs (Intel Xeon).", "PBEsol+U search for the lowest filling of the orbitals (16 atoms, 12 k-points, spin-polarised, light settings): 22 s on 4 vCPUs (Intel Xeon).", "HSE06 single point (16 atoms, 32 k-points, spin-polarised): 44 s on 16 vCPUs (Intel Xeon).", "Together these used 45 vCPU-minutes."]}}